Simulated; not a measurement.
{"formula": "CsBr", "space_group": "Pm-3m", "property": "the optical frequencies, with the atoms that move in each", "method": {"name": "lattice dynamics at Γ, starting from the crystal as relaxed in revPBE", "program": "our DFT code", "run_in": "revPBE", "as_run": ["Our DFT code calculated the vibrations at Γ by perturbation theory in revPBE, for the relaxed crystal."], "in_general": "The harmonic frequencies at the zone centre of the primitive cell are calculated in the ground state's own method and magnetic order, for a metal or an insulator. They leave out the longitudinal shift, anharmonicity and the rest of the zone, so they can't show that a crystal is stable. Against 15 or more crystals' measurements, r²SCAN's and HSE06's highest frequency was typically 2 or 3% off, more if soft. Our DFT code gives the force constants, or VASP the forces on displaced atoms, from which our own scripts take them. The scripts impose the crystal's symmetry and the acoustic sum rule, and find the modes."}, "notes": ["Our DFT code calculated the vibrations at Γ by perturbation theory in revPBE, for the relaxed crystal."], "structure": {"cell": {"a": 4.538}, "sites": [["Cs", "1a", 0, 0, 0], ["Br", "1b", 0.5, 0.5, 0.5]], "relaxed_in": "revPBE", "starting_structure": "a measured one from the Crystallography Open Database"}, "values": {"lowest_optical_vibration_at_Γ_in_cm⁻¹": 39, "highest_vibration_at_Γ_without_the_longitudinal_shift_in_cm⁻¹": 39}, "notes_on_the_results": {"notes": ["Optical vibrations at Γ in cm⁻¹: 39 (×3). Its kinetic energy is 62% Br and 38% Cs. In a polar crystal these are the transverse frequencies.", "Each element's frequency in cm⁻¹, if one of its atoms moved in every primitive cell, all in step, with the other atoms held, as a root mean square over sites and directions: Cs 24 and Br 31. The root mean square of all the frequencies at Γ, with the three acoustic ones as zero, is 28 cm⁻¹."]}, "run_times": {"this_calculation": ["Our DFT code, revPBE DFPT Γ-point phonons with their ground state (2 atoms, 5×5×5 k-mesh): 3 s on 4 vCPUs (Intel Xeon)."]}}